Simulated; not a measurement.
{"formula": "Y2Pd14B5", "space_group": "I4_1/amd", "property": "plasma frequency and Fermi velocity", "method": {"name": "r²SCAN", "program": "The DFT code and BoltzTraP2 26.3.1", "known_error": "In our tests on 28 metals, its plasma frequencies missed the measured ones by 13% in the median and were mostly too high, most of all in the magnets Fe and FeSn, at 1.7 and 2.6 times the measured."}, "notes": ["BoltzTraP2 interpolated the bands from 1590 irreducible k-points. The sums over the Fermi surface are at 300 K, without spin–orbit coupling. The plasma frequency is Drude's, unscreened. All electrons are taken to have one mean free path λ, which isn't calculated. Correlations that make electrons heavier are left out."], "values": {"plasma_frequency_eV": 2.58, "rms_fermi_velocity_1e5_m_per_s": 3.29, "resistivity_times_mean_free_path_1e-16_ohm_m2": 26.0, "lowest_plasma_frequency_eV": 1.83, "highest_plasma_frequency_eV": 2.88, "resistivity_times_mean_free_path_along_best_axis_1e-16_ohm_m2": 21.0, "resistivity_times_mean_free_path_along_worst_axis_1e-16_ohm_m2": 49.9}, "structure": {"origin_choice": 2, "cell": {"a": 8.235, "c": 17.052}, "sites": [["Y", "8e", 0, 0.25, 0.1592], ["Pd", "8c", 0, 0, 0], ["Pd", "16g", 0.187, 0.437, 0.875], ["Pd", "16h", 0, 0.037, 0.7305], ["Pd", "16h", 0, 0.0813, 0.4325], ["B", "4a", 0, 0.75, 0.125], ["B", "16f", 0.2894, 0, 0]], "relaxed_in": "r²SCAN", "starting_structure": "a measured one from the Crystallography Open Database"}, "ground_state": {"method": "r²SCAN", "program": "dft", "energy_above_hull_meV_per_atom": 51, "magnetic_order": "none"}, "notes_on_the_results": {"notes": ["The plasma frequency is 2.88 eV in the ab plane and 1.83 along c, with a root mean square of 2.58. On their own k-mesh, these sums have 0.33 states per eV and atom at the Fermi level.", "The resistivity times λ is 21.0 × 10⁻¹⁶ Ω m² in the ab plane and 49.9 along c, with a harmonic mean of 26.0."]}, "run_times": {"this_property": ["r²SCAN single point with band energies, 16 runs (42 atoms, 75 k-points): from 26 s (bands at 20 k-points) to 3.8 min (bands at 320 k-points) on 16 vCPUs (AMD EPYC), summing to 42 min.", "BoltzTraP2, band interpolation and Boltzmann transport, 6 runs (42 atoms, 11 bands): from 3 s (20 irreducible k-points) to 25 s (1,590 irreducible k-points) on 4 vCPUs (AMD EPYC), summing to 46 s.", "Together these used 11 vCPU-hours."]}}